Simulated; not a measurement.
{"formula": "K4CdBr6", "space_group": "R-3c", "property": "refractive index and optical absorption", "method": {"name": "r²SCAN+rVV10 by independent particles, moved to HSE06's gap, without excitons, local fields, phonons or spin–orbit coupling", "program": "dft", "known_error": "In our tests on 54 crystals with direct gaps over 1.2 eV, it missed the refractive index measured below the gap by 3% on average, while Abbe numbers were about a quarter too high, and absorption near the edge was often only half the measured."}, "notes": ["The onsets rest on HSE06's gap, which is too narrow in such halides, and leave out excitons, which lower a real edge and so take back part of that error. In our tests on five, that gap lay from 1.5 eV under the measured edge of absorption to 0.3 above it.", "The remaining notes are on the crystal's structure and ground state.", "The gap of a halide in r²SCAN+rVV10 is typically 25 to 35% too narrow, by our tests."], "values": {"refractive_index_at_long_wavelengths": 1.73, "electronic_permittivity": 3.0, "refractive_index_at_589_nm": 1.77, "birefringence_at_long_wavelengths": 0.0, "birefringence_at_589_nm": 0.001, "abbe_number": 31, "onset_of_direct_absorption_at_1_per_μm_eV": 4.77, "onset_above_band_gap_eV": 0.26, "onset_of_direct_absorption_at_10_per_μm_eV": 5.16, "direct_absorption_at_589_nm_per_μm": 0, "efficiency_of_an_ideal_solar_cell_0.5_μm_thick_by_direct_absorption_percent": 0.0}, "structure": {"cell": {"a": 12.6, "c": 15.493}, "sites": [["K", "6a", 0, 0, 0.25], ["K", "18e", 0.3823, 0, 0.25], ["Cd", "6b", 0, 0, 0], ["Br", "36f", 0.0344, 0.1955, 0.396]], "relaxed_in": "r²SCAN+rVV10", "starting_structure": "a calculated one from the Materials Cloud three-dimensional crystals database, as copied in the data set Massive Atomic Diversity"}, "ground_state": {"method": "r²SCAN+rVV10", "program": "dft", "energy_above_hull_meV_per_atom": 0, "magnetic_order": "none"}, "notes_on_the_results": {"notes": ["Every transition is moved up by 0.66 eV, which makes the least direct gap 4.64 eV, as in HSE06. The band gap in HSE06 is 4.51 eV, and without phonons nothing is absorbed between the two.", "The transition across r²SCAN+rVV10's least direct gap, at Γ, is forbidden or nearly so: its Kane energy 2|p|²/m is under 0.01 eV. The first transition at that point whose mean Kane energy is 1 eV or more lies 0.12 eV higher.", "The polarisations' onsets lie close together: their spread, from where one reaches 1 per μm to where all do, is 0.06 eV.", "Up to 12 eV, the mean ε₂, smoothed, has peaks of 1.9 at 5.5 eV, 4.3 at 7.3 eV and 4.3 at 8.1 eV."]}, "run_times": {"this_property": ["HSE06 single point with band energies (22 atoms, 3×3×3 k-mesh, bands at 3 k-points): 53 s on 32 vCPUs (AMD EPYC).", "r²SCAN+rVV10 single point with independent-particle optics, 2 runs (22 atoms, 32 k-points): 53 s (1 k-point for the optics, 58 empty bands) and 31 min (123 empty bands) on 4 vCPUs (AMD EPYC).", "Together these used 2.6 vCPU-hours."]}}